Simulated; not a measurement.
{"formula": "VNi2Ir", "space_group": "I-4m2", "property": "plasma frequency and Fermi velocity", "method": {"name": "r²SCAN", "program": "The DFT code and BoltzTraP2 26.3.1", "known_error": "In our tests on 28 metals, its plasma frequencies missed the measured ones by 13% in the median and were mostly too high, most of all in the magnets Fe and FeSn, at 1.7 and 2.6 times the measured."}, "notes": ["BoltzTraP2 interpolated the bands from 380 irreducible k-points. The sums over the Fermi surface are at 300 K, without spin–orbit coupling. The plasma frequency is Drude's, unscreened. All electrons are taken to have one mean free path λ, which isn't calculated. Correlations that make electrons heavier are left out."], "values": {"plasma_frequency_eV": 4.25, "rms_fermi_velocity_1e5_m_per_s": 3.31, "resistivity_times_mean_free_path_1e-16_ohm_m2": 10.4, "lowest_plasma_frequency_eV": 3.85, "highest_plasma_frequency_eV": 4.94, "resistivity_times_mean_free_path_along_best_axis_1e-16_ohm_m2": 7.53, "resistivity_times_mean_free_path_along_worst_axis_1e-16_ohm_m2": 12.9}, "structure": {"cell": {"a": 3.646, "c": 7.205}, "sites": [["V", "2a", 0, 0, 0], ["Ni", "2b", 0, 0, 0.5], ["Ni", "2c", 0, 0.5, 0.25], ["Ir", "2d", 0, 0.5, 0.75]], "relaxed_in": "r²SCAN", "starting_structure": "a calculated one from the Alexandria database"}, "ground_state": {"method": "r²SCAN", "program": "dft", "energy_above_hull_meV_per_atom": 1, "magnetic_order": "none"}, "notes_on_the_results": {"notes": ["The plasma frequency is 3.85 eV in the ab plane and 4.94 along c, with a root mean square of 4.25. On their own k-mesh, these sums have 0.76 states per eV and atom at the Fermi level.", "The resistivity times λ is 12.9 × 10⁻¹⁶ Ω m² in the ab plane and 7.53 along c, with a harmonic mean of 10.4."]}, "run_times": {"this_property": ["r²SCAN single point with band energies, 3 runs (4 atoms, 972 k-points): from 12 s (bands at 153 k-points) to 17 s (bands at 380 k-points) on 4 vCPUs (AMD EPYC), summing to 42 s.", "BoltzTraP2, band interpolation and Boltzmann transport, 2 runs (4 atoms, 5 bands): 7 s (153 irreducible k-points) and 8 s (380 irreducible k-points) on 4 vCPUs (AMD EPYC).", "Together these used 3.8 vCPU-minutes."]}}